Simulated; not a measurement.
{"formula": "CsCoHP3O10", "space_group": "C2", "property": "electric field gradients and quadrupole couplings", "method": {"name": "r²SCAN+U (U = 2.3 eV on Co)", "program": "dft", "known_error": "In our tests on 74 crystals, none a known magnet or with a U, 83 quadrupole couplings lay typically 10% from the measured ones, but small ones can be far off, and in four salts with nearly degenerate d orbitals Fe's Mössbauer splittings were mostly 1.6 to 3 times too large."}, "notes": ["The gradients are for atoms at rest. Vzz is the tensor's principal value of largest size. A coupling is the size of eQVzz/h, for the isotope's tabulated quadrupole moment Q (Stone, IAEA, INDC(NDS)-0833, 2021). A site's number counts its element's sites in the structure's order.", "The gradients are those of the magnetic state, whose order, uneven filling of the orbitals or slight distortion can give a site a gradient or an asymmetry that the structure's symmetry forbids. Where it makes a site's atoms differ, the largest is given. An NQR line leaves out the hyperfine field of that order, which would split it.", "Our tests had no ²H. Where water or a CH₃, NH₃ or NH₄ group turns, a measured coupling is an average, and can be far smaller.", "The remaining notes are on the crystal's structure and ground state.", "In our tests on oxides, the gap in r²SCAN with a U missed measured ones by 0.5 eV on average, and was about as often too wide as too narrow.", "r²SCAN+U can choose the wrong magnetic order, or give one to a crystal that really has none."], "caution": "The crystal's structure or ground state is in some doubt; see the notes after the results.", "values": {"sites": {"Cs": {"Vzz_1e21_V_per_m2": 7.82, "asymmetry": 0.41, "isotope": "133Cs", "quadrupole_coupling_size_MHz": 0.649, "highest_NQR_line_MHz": 0.137}, "Co": {"Vzz_1e21_V_per_m2": 19.7, "asymmetry": 0.61, "Vzz_axis": "along b", "isotope": "59Co", "quadrupole_coupling_size_MHz": 200, "highest_NQR_line_MHz": 41.2}, "H": {"Vzz_1e21_V_per_m2": 0.53, "asymmetry": 0.16, "isotope": "2H", "quadrupole_coupling_size_MHz": 0.037, "highest_NQR_line_MHz": 0.029}, "P1": {"Vzz_1e21_V_per_m2": -5.83, "asymmetry": 0.62}, "P2": {"Vzz_1e21_V_per_m2": 6.17, "asymmetry": 0.21}, "O1": {"Vzz_1e21_V_per_m2": 9.16, "asymmetry": 0.56, "isotope": "17O", "quadrupole_coupling_size_MHz": 5.67, "highest_NQR_line_MHz": 1.61}, "O2": {"Vzz_1e21_V_per_m2": 9.1, "asymmetry": 0.35, "isotope": "17O", "quadrupole_coupling_size_MHz": 5.64, "highest_NQR_line_MHz": 1.65}, "O3": {"Vzz_1e21_V_per_m2": 12.8, "asymmetry": 0.49, "isotope": "17O", "quadrupole_coupling_size_MHz": 7.89, "highest_NQR_line_MHz": 2.27}, "O4": {"Vzz_1e21_V_per_m2": 9.94, "asymmetry": 0.06, "isotope": "17O", "quadrupole_coupling_size_MHz": 6.15, "highest_NQR_line_MHz": 1.84}, "O5": {"Vzz_1e21_V_per_m2": 9.04, "asymmetry": 0.39, "isotope": "17O", "quadrupole_coupling_size_MHz": 5.59, "highest_NQR_line_MHz": 1.63}}}, "structure": {"cell": {"a": 9.096, "b": 8.813, "c": 6.302, "beta": 112.45}, "sites": [["Cs", "2a", 0, 0, 0], ["Co", "2b", 0, 0.6668, 0.5], ["H", "2b", 0, 0.2557, 0.5], ["P", "2a", 0, 0.5687, 0], ["P", "4c", 0.1802, 0.3848, 0.3948], ["O", "4c", 0.0587, 0.2586, 0.3591], ["O", "4c", 0.0553, 0.6589, 0.8435], ["O", "4c", 0.1419, 0.4582, 0.1419], ["O", "4c", 0.1503, 0.8328, 0.529], ["O", "4c", 0.1636, 0.5111, 0.5485]], "relaxed_in": "r²SCAN+U (U = 2.3 eV on Co)", "starting_structure": "a calculated one from the Open Quantum Materials Database"}, "ground_state": {"method": "r²SCAN+U", "program": "dft", "energy_above_hull_meV_per_atom": 0, "magnetic_order": "antiferromagnetic", "kind_of_order_is_decided_in_this_method": false}, "notes_on_the_results": {"notes": ["By Löwdin's projections, Co's d orbitals hold 6.76 electrons, and dxy + dx²−y² − (dxz + dyz)/2 − dz² is +0.70, with z along the axis of Vzz. These counts move charge from anions to cations, so they compare only between sites with like neighbours, and to about 0.03 electron. A positive imbalance makes Vzz more positive, but uneven p orbitals, which aren't counted, often outweigh it.", "The remaining notes are on the crystal's structure and ground state.", "The electrons with a U may settle in several states, and this is the lowest that a search found in this cell."]}, "run_times": {"this_property": ["r²SCAN+U single point with electric field gradients (32 atoms, 84 k-points, spin-polarised): 77 s on 16 vCPUs (Intel Xeon).", "r²SCAN+U single point (32 atoms, 84 k-points, spin-polarised): 52 s on 16 vCPUs (AMD EPYC).", "Together these used 34 vCPU-minutes."]}}